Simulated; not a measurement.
{"series": "Loss of Br from VBrₙ as a radical, in the gas", "what_changes": "the number of ligands, n", "about": "These values are gathered from the members' own records, and the series may have further members that aren't given here. A pair of members is compared in the methods that have both. The methods disagree on it if two put it in opposite orders, each by more than any stated margin, and it's otherwise too close to tell if one is within that margin. Signs are counted likewise. A percentage is null where the mean size is within the margin. Agreement between methods doesn't show that they're right.", "quantities": [{"quantity": "the reaction's enthalpy at 298 K, in kJ/mol", "methods_and_checks": ["Single points, in Gaussian bases, on PBE0-D3(BJ) structures, with shared vibrational and spin–orbit terms. CCSD(T) is in a triple-zeta basis, with MP2's correction to quadruple zeta. A member may never have been made. The check that follows covers only the members that are marked as within it. On 30 measured transition metals' bond enthalpies (nearly all to F, Cl or methyl, and none of them to Zr or Hf), ωB97M-V is off by a mean of 18 kJ/mol (4.8%), and passes the marks that were set beforehand."], "members": [{"member": "VBr4", "note": "It's within the check. ωB97M-V's reaction energy is 43 kJ/mol below CCSD(T)'s 262 (both electronic), so the main value is unsure. The DFT code warned of VBr3 in CCSD(T) (reference not lowest), so that method's value is less sure. Its own record has more doubts.", "ωB97M-V": 201.5, "PBE0-D3(BJ)": 232.9, "r²SCAN-D4": 275.3, "ωB97M(2)": 271.9, "CCSD(T)": 244.4}, {"member": "VBr3", "note": "It's within the check. The DFT code warned of VBr3 in ωB97M-V (unstable start), so that method's value is less sure. The DFT code warned of VBr3 in CCSD(T) (reference not lowest), so that method's value is less sure. The DFT code warned of VBr2 in CCSD(T) (reference not lowest), so that method's value is less sure. Its own record has more doubts.", "ωB97M-V": 255.2, "PBE0-D3(BJ)": 276.3, "r²SCAN-D4": 304.0, "ωB97M(2)": 283.6, "CCSD(T)": 278.0}, {"member": "VBr2", "note": "It's within the check. ωB97M-V's reaction energy is 33 kJ/mol below CCSD(T)'s 433 (both electronic), so the main value is unsure. The DFT code warned of VBr2 in CCSD(T) (reference not lowest), so that method's value is less sure. CCSD(T) is unsure for VBr, whose T1 diagnostic is 0.050.", "ωB97M-V": 382.5, "PBE0-D3(BJ)": 389.8, "r²SCAN-D4": 395.9, "ωB97M(2)": 405.6, "CCSD(T)": 415.0}, {"member": "VBr", "note": "It's within the check. The methods disagree on the spin of V: the sextet is lower in PBE0-D3(BJ) and r²SCAN-D4. Every value is for the quartet. CCSD(T) is unsure for VBr, whose T1 diagnostic is 0.050.", "ωB97M-V": 350.8, "PBE0-D3(BJ)": 398.2, "r²SCAN-D4": 421.3, "ωB97M(2)": 357.0, "CCSD(T)": 345.4}], "agreement": {"margin": 4.0, "all methods": {"on_each_member's_sign": {"agree": 4, "disagree": 0}, "on_each_pair's_order": {"agree": 5, "disagree": 1}}, "PBE0-D3(BJ) against ωB97M-V": {"on_each_member's_sign": {"agree": 4, "disagree": 0}, "on_each_pair's_order": {"agree": 5, "disagree": 1}, "mean_difference": 26.8, "mean_absolute_difference_as_percent_of_the_mean_size": 9.0, "mean_absolute_difference_in_changes_between_members_as_percent_of_their_mean_size": 20.5}, "r²SCAN-D4 against ωB97M-V": {"on_each_member's_sign": {"agree": 4, "disagree": 0}, "on_each_pair's_order": {"agree": 5, "disagree": 1}, "mean_difference": 51.6, "mean_absolute_difference_as_percent_of_the_mean_size": 17.4, "mean_absolute_difference_in_changes_between_members_as_percent_of_their_mean_size": 31.8}, "ωB97M(2) against ωB97M-V": {"on_each_member's_sign": {"agree": 4, "disagree": 0}, "on_each_pair's_order": {"agree": 6, "disagree": 0}, "mean_difference": 32.0, "mean_absolute_difference_as_percent_of_the_mean_size": 10.8, "mean_absolute_difference_in_changes_between_members_as_percent_of_their_mean_size": 31.0}, "CCSD(T) against ωB97M-V": {"on_each_member's_sign": {"agree": 4, "disagree": 0}, "on_each_pair's_order": {"agree": 6, "disagree": 0}, "mean_difference": 23.2, "mean_absolute_difference_as_percent_of_the_mean_size": 8.7, "mean_absolute_difference_in_changes_between_members_as_percent_of_their_mean_size": 24.2}}}, {"quantity": "the length of the bond that breaks, in Å", "methods_and_checks": ["Relaxed in PBE0-D3(BJ), in the DFT code. On 33 measured gas-phase bond lengths, PBE0-D3(BJ) is off by a mean of 0.009 Å (0.5%), and passes the marks that were set beforehand."], "members": [{"member": "VBr4", "PBE0-D3(BJ)": 2.273}, {"member": "VBr3", "PBE0-D3(BJ)": 2.301}, {"member": "VBr2", "PBE0-D3(BJ)": 2.338}, {"member": "VBr", "PBE0-D3(BJ)": 2.371}]}]}